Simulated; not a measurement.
{"formula": "C13H8N2OTe", "space_group": "C2", "property": "orbital make-up of the electronic states", "method": {"name": "r²SCAN+rVV10, with Löwdin's projections of the states", "program": "our DFT code", "known_error": "In our tests on 61 crystals, our DFT code and VASP agreed within 0.05 eV on a centre and 1 point on a share nine times in ten, but another choice of orbitals often changes a share by 10 to 60% of itself, and typically moves a centre by 0.1 eV, or by 0.3 for an early metal's d and 0.7 for a metal's p."}, "notes": ["Our DFT code projects the states on free atoms' orbitals, made orthogonal by Löwdin's method, and our own script averages over energy, so counts and shares are approximate.", "A shell's centre is the mean energy of the middle 80% of its filled states, over all its element's atoms, and its marks are the means around their 10% and 90% points. Its count includes its share of the bonds, so a formally empty shell has one too.", "What a shell has below the lowest energy that is counted, as in the 2s bands of N, O and F, is left out, so its count can be short.", "Energies are from the valence-band top, and states are counted down to −12 eV, or −17 for Te 5s. A shell may have gaps between its marks, so its centre is a mean and needn't be a level. Weight in a distant band can pull a mark far out, and the centre too.", "The shares of the highest filled and the lowest empty state are means over any states that are degenerate with them. Those within 0.3 eV can differ, since a flatter band nearby can outweigh that state.", "The rest of the states lies in shells that aren't named, such as most elements' outer s, or in no orbital, as between the atoms.", "These states are calculated without spin–orbit coupling, which would split Te 5p."], "caution": "The crystal's structure or ground state is in some doubt; see the notes after the results.", "structure": {"cell": {"a": 10.469, "b": 7.624, "c": 13.897, "beta": 95.77}, "sites": [["C", "4c", 0.0331, 0, 0.1706], ["C", "4c", 0.0349, 0.3736, 0.1763], ["C", "4c", 0.0645, 0.2862, 0.8828], ["C", "4c", 0.0671, 0.0938, 0.8845], ["C", "4c", 0.1198, 0.7643, 0.4061], ["C", "4c", 0.1189, 0.6074, 0.3551], ["C", "4c", 0.1279, 0.0897, 0.2235], ["C", "4c", 0.1285, 0.2774, 0.2288], ["C", "4c", 0.1502, 0.279, 0.5918], ["C", "4c", 0.1505, 0.1216, 0.6417], ["C", "4c", 0.2339, 0.5339, 0.3309], ["C", "4c", 0.2349, 0.8506, 0.4327], ["C", "4c", 0.2418, 0.3587, 0.2845], ["H", "4c", 0.0315, 0.8579, 0.1699], ["H", "4c", 0.036, 0.5157, 0.1762], ["H", "4c", 0.0293, 0.819, 0.4228], ["H", "4c", 0.028, 0.543, 0.3353], ["H", "4c", 0.0604, 0.3466, 0.5721], ["H", "4c", 0.0618, 0.064, 0.6605], ["H", "4c", 0.2064, 0.0206, 0.2637], ["H", "4c", 0.2353, 0.9743, 0.4713], ["O", "4c", 0.1565, 0.7772, 0.7068], ["N", "4c", 0.1554, 0.3699, 0.9371], ["N", "4c", 0.1619, 0.0195, 0.9392], ["Te", "4c", 0.2232, 0.7013, 0.9911]], "relaxed_in": "r²SCAN+rVV10", "starting_structure": "a measured one from the Crystallography Open Database"}, "values": {"filled_shells": {"C 2p": {"electrons_per_atom": 2.7, "centre_eV": -4.96, "lower_mark_eV": -9.7, "upper_mark_eV": -1.1}, "H 1s": {"electrons_per_atom": 0.7, "centre_eV": -5.91, "lower_mark_eV": -10.0, "upper_mark_eV": -3.2}, "O 2p": {"electrons_per_atom": 4.6, "centre_eV": -3.36, "lower_mark_eV": -6.7, "upper_mark_eV": -0.7}, "N 2p": {"electrons_per_atom": 3.8, "centre_eV": -3.37, "lower_mark_eV": -8.3, "upper_mark_eV": -0.6}, "Te 5s": {"electrons_per_atom": 1.7, "centre_eV": -9.36, "lower_mark_eV": -13.0, "upper_mark_eV": -3.0}, "Te 5p": {"electrons_per_atom": 3.0, "centre_eV": -2.46, "lower_mark_eV": -6.5, "upper_mark_eV": -0.2}}, "shares_within_0.3_eV_of_the_valence_band_top_percent": {"C 2p": 32, "Te 5p": 30, "N 2p": 26, "O 2p": 3, "Te 5s": 2, "H 1s": 1, "the rest": 5}, "shares_within_0.3_eV_of_the_conduction_band_bottom_percent": {"C 2p": 37, "N 2p": 34, "Te 5p": 22, "O 2p": 4, "the rest": 3}, "shares_of_the_highest_filled_state_percent": {"N 2p": 36, "C 2p": 25, "Te 5p": 21, "Te 5s": 5, "H 1s": 2, "O 2p": 1, "the rest": 10}, "shares_of_the_lowest_empty_state_percent": {"C 2p": 38, "N 2p": 35, "Te 5p": 20, "O 2p": 4, "the rest": 3}}, "ground_state": {"method": "r²SCAN+rVV10", "program": "our DFT code", "energy_above_hull_meV_per_atom": 287, "magnetic_order": "none"}, "notes_on_the_results": {"notes": ["The remaining notes are on the crystal's structure and ground state.", "Its volume ends 5% smaller than in the measured structure from which it began. The calculation leaves out thermal and zero-point expansion.", "In our tests on crystals of molecules, so narrow a gap in r²SCAN+rVV10 was typically 25 to 40% narrower than HSE06's, which may itself be too narrow."]}, "run_times": {"this_property": ["Our DFT code, r²SCAN+rVV10 single point with density of states (50 atoms, 48 k-points, 324-point k-mesh for the density of states): 2.2 min on 16 vCPUs (AMD EPYC)."]}}